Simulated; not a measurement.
{"formula": "TlPaOS2", "space_group": "P4/mmm", "property": "effective masses", "method": {"name": "r²SCAN without spin–orbit coupling or phonons, as the bare bands' conductivity masses, averaged over each edge's carriers at 300 K", "program": "The DFT code and BoltzTraP2 26.3.1", "known_error": "We have no test on f bands, whose masses depend strongly on the functional."}, "notes": ["A carrier's mass is the harmonic mean over directions.", "The distance to the next band is the least at one k-point, among the states within 0.1 eV of the edge.", "In reality an actinide's 5f bands are much changed by spin–orbit coupling and by correlation, which are left out, so the figures for any edge that is made of them are only a rough guide.", "The remaining notes are on the crystal's structure and ground state.", "Few compounds of Pa have been made, so a missing competing phase is likelier than usual.", "The gap in r²SCAN is typically 20 to 30% too narrow, by our tests.", "With spin–orbit coupling a gap in r²SCAN is usually too narrow, so it needn't be nearer the real one than the gap without."], "caution": "Some of these results are doubtful; see the notes after them.", "structure": {"cell": {"a": 5.363, "c": 4.183}, "sites": [["Tl", "1a", 0, 0, 0], ["Pa", "1d", 0.5, 0.5, 0.5], ["O", "1c", 0.5, 0.5, 0], ["S", "2e", 0, 0.5, 0.5]], "relaxed_in": "r²SCAN", "starting_structure": "a calculated one from the Alexandria database"}, "values": {"electron_mass_mₑ": 1.9, "electron_masses_by_direction_mₑ": {"in the ab plane": 1.4, "along c": 5.7}, "electron_density_of_states_mass_mₑ": 3.1, "effective_density_of_conduction_states_at_300_K_per_cm3": 1.4e+20, "conduction_bottom_at": "M", "distance_to_the_next_conduction_band_eV": 0.0, "hole_mass_mₑ": 0.68, "hole_masses_by_direction_mₑ": {"in the ab plane": 0.46, "along c": 17}, "hole_density_of_states_mass_mₑ": 2.2, "effective_density_of_valence_states_at_300_K_per_cm3": 8.2e+19, "valence_top_at": "A", "distance_to_the_next_valence_band_eV": 0.27}, "ground_state": {"method": "r²SCAN", "program": "dft", "energy_above_hull_meV_per_atom": 0, "magnetic_order": "none"}, "notes_on_the_results": {"notes": ["Two bands meet at the conduction bottom, to within 5 meV.", "HSE06 puts the valence top at Z, so the holes' masses may differ from these."]}, "run_times": {"this_property": ["r²SCAN single point with band energies, 6 runs (5 atoms, 72 k-points): from 11 s (bands at 253 k-points) to 18 s (bands at 320 k-points) on 4 vCPUs (Intel Xeon), summing to 85 s.", "BoltzTraP2, band interpolation and Boltzmann transport (5 atoms, 9 bands, 785 irreducible k-points): 35 s on 4 vCPUs (AMD EPYC).", "Together these used 8.0 vCPU-minutes."]}}